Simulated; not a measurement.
{"formula": "Cs2Ba3(P2O7)2", "space_group": "P2_12_12_1", "property": "relaxed structure and ground state", "method": {"name": "AM05", "program": "VASP 6.6.1", "in_general": "The crystal is relaxed with density functional theory in VASP, a plane-wave PAW code, using AM05, a GGA functional, with spin. DFT starts from a learned potential's guess (PET-MAD or PET-OMat) where that lies near the starting structure, and from the starting structure too where the guess goes far. A few collinear magnetic orders are tried wherever a moment survives, and the relaxation keeps the starting symmetry unless such an order lowers it. All this is at 0 K, for perfectly ordered crystals, without zero-point energy, spin–orbit coupling, a Hubbard U or long-range dispersion forces. VASP gives the energies, forces and stresses, and our own optimiser moves the atoms and the cell, with the stress corrected for the finite cutoff."}, "structure": {"cell": {"a": 8.978, "b": 9.789, "c": 18.796}, "sites": [["Cs", "4a", 0.0853, 0.1961, 0.1249], ["Cs", "4a", 0.2282, 0.6654, 0.8251], ["Ba", "4a", 0.0645, 0.0385, 0.5058], ["Ba", "4a", 0.086, 0.1536, 0.8854], ["Ba", "4a", 0.2522, 0.6708, 0.1625], ["P", "4a", 0.0184, 0.8716, 0.011], ["P", "4a", 0.1065, 0.9581, 0.7154], ["P", "4a", 0.1173, 0.9539, 0.2955], ["P", "4a", 0.2179, 0.584, 0.4946], ["O", "4a", 0.0007, 0.4873, 0.7228], ["O", "4a", 0.0359, 0.302, 0.5571], ["O", "4a", 0.0407, 0.4871, 0.2273], ["O", "4a", 0.0485, 0.7667, 0.0693], ["O", "4a", 0.086, 0.8164, 0.6838], ["O", "4a", 0.1132, 0.0723, 0.6599], ["O", "4a", 0.1169, 0.707, 0.5063], ["O", "4a", 0.1202, 0.4618, 0.4571], ["O", "4a", 0.1501, 0.9879, 0.3737], ["O", "4a", 0.143, 0.9749, -0.0012], ["O", "4a", 0.1611, 0.3934, 0.9385], ["O", "4a", 0.1729, 0.8093, 0.2789], ["O", "4a", 0.2166, 0.4735, 0.0634], ["O", "4a", 0.2243, 0.0574, 0.2495]], "relaxed_in": "AM05", "starting_structure": "a measured one from the Crystallography Open Database", "before_relaxation": {"space_group": "P2_12_12_1", "cell": {"a": 9.017, "b": 9.606, "c": 18.689}, "sites": [["Cs", "4a", 0.0827, 0.1917, 0.1283], ["Cs", "4a", 0.2325, 0.6683, 0.8304], ["Ba", "4a", 0.0671, 0.0263, 0.5092], ["Ba", "4a", 0.0837, 0.147, 0.8845], ["Ba", "4a", 0.2485, 0.6662, 0.163], ["P", "4a", 0.0193, 0.8733, 0.0101], ["P", "4a", 0.1033, 0.9589, 0.7141], ["P", "4a", 0.1192, 0.9559, 0.2944], ["P", "4a", 0.2122, 0.5924, 0.4945], ["O", "4a", 0.0076, 0.4829, 0.7265], ["O", "4a", 0.0327, 0.3072, 0.5587], ["O", "4a", 0.0329, 0.4915, 0.2318], ["O", "4a", 0.0467, 0.7639, 0.0676], ["O", "4a", 0.0872, 0.817, 0.68], ["O", "4a", 0.1141, 0.0754, 0.6603], ["O", "4a", 0.1149, 0.7193, 0.5041], ["O", "4a", 0.1158, 0.4661, 0.4591], ["O", "4a", 0.1437, 0.9924, 0.3729], ["O", "4a", 0.1456, 0.9754, 0.0007], ["O", "4a", 0.1679, 0.3882, 0.9384], ["O", "4a", 0.1747, 0.8087, 0.2803], ["O", "4a", 0.225, 0.4612, 0.0643], ["O", "4a", 0.2344, 0.0559, 0.2519]]}}, "values": {"volume_Å3_per_atom": 17.96, "density_g_per_cm3": 4.12, "band_gap_eV": 4.97, "least_direct_gap_eV": 4.97, "magnetic_order": "none"}, "measured": ["The calculation began from the structure of COD 7037898 (Li et al., Dalton Transactions, 2016, doi:10.1039/c5dt05026j)."], "notes_on_the_results": {"notes": ["Relaxed Cs₂Ba₃(P₂O₇)₂: space group P2_12_12_1, 92 atoms in the primitive cell, 17.96 Å³ per atom, 4.12 g/cm³", "Neighbours: Cs1 has 11 O at 2.98 to 3.63 Å and 2 P at 3.45 and 3.58 Å [2 more P at 3.70 to 3.71 Å]. Cs2 has 10 O at 3.09 to 3.68 Å [1 more O at 3.87 Å]. Ba1 has 8 O at 2.63 to 3.28 Å. Ba2 has 7 O at 2.57 to 2.97 Å [4 more O at 3.67 to 3.77 Å]. Ba3 has 7 O at 2.67 to 2.93 Å [distorted BaO₇ pentagonal bipyramid]. P1, P2 and P4 have 4 O at 1.52 to 1.66 Å. P3 has 4 O at 1.52 to 1.64 Å and 1 Cs at 3.45 Å. O1, O2, O4, O6, O10, O11 and O13 have 1 P at 1.53 to 1.54 Å, 2 Ba at 2.63 to 2.95 Å and 1 Cs at 3.18 to 3.56 Å. O3 has 1 P at 1.52 Å, 1 Ba at 2.88 Å and 3 Cs (1 at 3.15, 1 at 3.46 and 1 at 3.63 Å). O5 has 1 P at 1.52 Å, 1 Ba at 2.57 Å and 2 Cs at 3.15 and 3.30 Å. O7 has 1 P at 1.52 Å, 2 Ba at 2.78 and 3.28 Å and 2 Cs at 3.06 and 3.61 Å. O8 and O14 have 2 P at 1.64 to 1.66 Å (130 to 133° apart) and 2 Cs at 2.98 to 3.32 Å. O9 has 1 P at 1.54 Å, 2 Ba at 2.65 and 2.75 Å and 2 Cs at 3.55 and 3.68 Å. O12 has 1 P at 1.53 Å, 2 Ba at 2.67 and 2.97 Å and 1 Cs at 3.14 Å. The shortest Ba–P distance is 3.33 Å.", "Elemental O couldn't be calculated in AM05, so there is no formation energy.", "Magnetism: no moments survive from a start with parallel spins.", "Band gap (AM05): 4.97 eV, direct, at Γ."]}, "run_times": {"this_calculation": ["The learned potential PET-MAD, first guess at the structure, which DFT may not use (92 atoms): 31 s on 4 vCPUs (AMD EPYC).", "VASP, AM05 single point, 2 runs (92 atoms): 28 min (18 k-points) and 7.4 h (4 k-points, spin-polarised, light settings) on 32 vCPUs (AMD EPYC).", "The learned potential PET-OMat, finite-difference Hessian to precondition DFT's relaxation (92 atoms): 41 s on 4 vCPUs (AMD EPYC).", "VASP, AM05 relaxation (92 atoms, 4 k-points, 5 steps): 87 min on 32 vCPUs (AMD EPYC).", "VASP, AM05 single point with band energies (92 atoms, 8 k-points, bands at 32 k-points): 81 min on 32 vCPUs (AMD EPYC).", "Together these used 342 vCPU-hours."]}}